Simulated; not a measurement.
{"formula": "Ca2Zn2Ge", "space_group": "C2/m", "property": "electric field gradients and quadrupole couplings", "method": {"name": "r²SCAN", "program": "dft", "known_error": "In our tests on 74 crystals, 83 quadrupole couplings of various elements lay typically 10% from the measured ones, and within 25% four times in five, though small ones can be far off."}, "notes": ["The gradients are for atoms at rest. Vzz is the tensor's principal value of largest size. A coupling is the size of eQVzz/h, for the isotope's tabulated quadrupole moment Q (Stone, IAEA, INDC(NDS)-0833, 2021). A site's number counts its element's sites in the structure's order."], "caution": "Some of these results are doubtful; see the notes after them.", "values": {"sites": {"Ca1": {"Vzz_1e21_V_per_m2": -2.25, "asymmetry": 0.91, "isotope": "43Ca", "quadrupole_coupling_size_MHz": 2.22, "highest_NQR_line_MHz": 0.433}, "Ca2": {"Vzz_1e21_V_per_m2": -0.93, "asymmetry": 0.32, "isotope": "43Ca", "quadrupole_coupling_size_MHz": 0.913, "highest_NQR_line_MHz": 0.194}, "Zn1": {"Vzz_1e21_V_per_m2": 5.3, "asymmetry": 0.1, "Vzz_axis": "at 83° to its shortest bond (to Ge)", "isotope": "67Zn", "quadrupole_coupling_size_MHz": 15.6, "highest_NQR_line_MHz": 4.68}, "Zn2": {"Vzz_1e21_V_per_m2": 3.35, "asymmetry": 0.24, "Vzz_axis": "along b", "isotope": "67Zn", "quadrupole_coupling_size_MHz": 9.88, "highest_NQR_line_MHz": 2.93}, "Ge": {"Vzz_1e21_V_per_m2": -6.92, "asymmetry": 0.93, "isotope": "73Ge", "quadrupole_coupling_size_MHz": 32.8, "highest_NQR_line_MHz": 5.06}}}, "structure": {"cell": {"a": 12.407, "b": 4.24, "c": 9.152, "beta": 108.36}, "sites": [["Ca", "4i", 0.1156, 0, 0.4006], ["Ca", "4i", 0.1432, 0, 0.0008], ["Zn", "4i", 0.3803, 0, 0.296], ["Zn", "4i", 0.4667, 0, 0.8504], ["Ge", "4i", 0.2453, 0, 0.7384]], "relaxed_in": "r²SCAN", "starting_structure": "a calculated one from the Alexandria database"}, "ground_state": {"method": "r²SCAN", "program": "dft", "energy_above_hull_meV_per_atom": 92, "magnetic_order": "none"}, "notes_on_the_results": {"notes": ["At Ca1, Ca2 and Ge, a coarser mesh of k-points may change the gradient by up to a quarter, or by 0.04 × 10²¹ V/m² where it is small.", "Where the asymmetry is near 1, Vzz's sign and axis say little."]}, "run_times": {"this_property": ["r²SCAN single point with electric field gradients, 2 runs (10 atoms): 14 s (900 k-points) and 45 s (1,920 k-points) on 16 vCPUs."]}}